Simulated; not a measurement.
{"formula": "Ba3GaGe3", "space_group": "Imm2", "property": "Bader charges", "method": {"name": "r²SCAN, with Bader's analysis of the density", "program": "our DFT code", "known_error": "In our tests on over 100 crystals, our DFT code's and VASP's mean charges of an element differed by 0.01 e in the median, and by about 0.3 e at most, in perchlorates, where our DFT code's match a calculation with all the electrons."}, "notes": ["Sites are numbered by element in the order of the structure's list, and are given only where an element's atoms differ by 0.05 e or more.", "A Bader charge is not an oxidation state: in a salt it's usually smaller, and in an alloy it also counts how the atoms share the space.", "Our own script averages the atoms' charges, and gives any maximum of the density on a bond between two like atoms of a non-metal or metalloid to those atoms.", "Electrons between the atoms, as in an electride, count as an atom's unless the density has a maximum there."], "values": {"mean_charges_e": {"Ba": 1.15, "Ga": -0.32, "Ge": -1.04}, "charges_of_unlike_sites_e": {"Ba1": 1.12, "Ba2": 1.13, "Ba3": 1.19, "Ge1": -1.06, "Ge2": -1.26, "Ge3": -0.8}, "mean_basin_volumes_Å3": {"Ba": 30.7, "Ga": 24.5, "Ge": 32.9}}, "structure": {"cell": {"a": 4.294, "b": 5.07, "c": 19.785}, "sites": [["Ba", "2a", 0, 0, 0], ["Ba", "2a", 0, 0, 0.365], ["Ba", "2b", 0, 0.5, 0.6778], ["Ga", "2b", 0, 0.5, 0.2462], ["Ge", "2a", 0, 0, 0.5446], ["Ge", "2a", 0, 0, 0.8149], ["Ge", "2b", 0, 0.5, 0.1187]], "relaxed_in": "r²SCAN", "starting_structure": "a calculated one from the Alexandria database"}, "ground_state": {"method": "r²SCAN", "program": "our DFT code", "energy_above_hull_meV_per_atom": 12, "magnetic_order": "none"}, "run_times": {"this_property": ["Our DFT code, r²SCAN single point with Bader charges (7 atoms, 480 k-points): 43 s on 4 vCPUs (AMD EPYC)."]}}